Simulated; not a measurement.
{"formula": "La3AlO6", "space_group": "Cmc2_1", "property": "electric field gradients and quadrupole couplings", "method": {"name": "r²SCAN", "program": "dft", "known_error": "In our tests on 74 crystals, 83 quadrupole couplings of various elements lay typically 10% from the measured ones, and within 25% four times in five, though small ones can be far off."}, "notes": ["The gradients are for atoms at rest. Vzz is the tensor's principal value of largest size. A coupling is the size of eQVzz/h, for the isotope's tabulated quadrupole moment Q (Stone, IAEA, INDC(NDS)-0833, 2021). A site's number counts its element's sites in the structure's order.", "The remaining notes are on the crystal's structure and ground state.", "The gap in r²SCAN is typically 20 to 30% too narrow, by our tests."], "caution": "Some of these results are doubtful; see the notes after them.", "structure": {"cell": {"a": 9.367, "b": 11.782, "c": 5.637}, "sites": [["La", "4a", 0, 0.1062, 0], ["La", "8b", 0.1929, 0.3924, 0.0357], ["Al", "4a", 0, 0.307, 0.5763], ["O", "4a", 0, 0.2875, 0.2642], ["O", "4a", 0, 0.4487, 0.6876], ["O", "8b", 0.147, 0.2418, 0.726], ["O", "8b", 0.159, 0.0107, 0.2715]], "relaxed_in": "r²SCAN", "starting_structure": "a calculated one from the Materials Project"}, "values": {"sites": {"La1": {"Vzz_1e21_V_per_m2": -6.32, "asymmetry": 0.69, "isotope": "139La", "quadrupole_coupling_size_MHz": 31.5, "highest_NQR_line_MHz": 6.4}, "La2": {"Vzz_1e21_V_per_m2": -11.1, "asymmetry": 0.82, "isotope": "139La", "quadrupole_coupling_size_MHz": 55.1, "highest_NQR_line_MHz": 10.9}, "Al": {"Vzz_1e21_V_per_m2": -1.22, "asymmetry": 0.65, "Vzz_axis": "towards a neighbouring O", "isotope": "27Al", "quadrupole_coupling_size_MHz": 4.31, "highest_NQR_line_MHz": 1.21}, "O1": {"Vzz_1e21_V_per_m2": 2.81, "asymmetry": 0.05, "isotope": "17O", "quadrupole_coupling_size_MHz": 1.74, "highest_NQR_line_MHz": 0.521}, "O2": {"Vzz_1e21_V_per_m2": -0.56, "asymmetry": 0.9, "isotope": "17O", "quadrupole_coupling_size_MHz": 0.349, "highest_NQR_line_MHz": 0.094}, "O3": {"Vzz_1e21_V_per_m2": 1.55, "asymmetry": 0.39, "isotope": "17O", "quadrupole_coupling_size_MHz": 0.961, "highest_NQR_line_MHz": 0.28}, "O4": {"Vzz_1e21_V_per_m2": -1.06, "asymmetry": 0.63, "isotope": "17O", "quadrupole_coupling_size_MHz": 0.659, "highest_NQR_line_MHz": 0.185}}}, "ground_state": {"method": "r²SCAN", "program": "dft", "energy_above_hull_meV_per_atom": 23, "magnetic_order": "none"}, "notes_on_the_results": {"notes": ["By Löwdin's projections, Al's p orbital along the axis of Vzz holds 0.46 electrons, and the two across it 0.43 each on average. These counts move charge from anions to cations, so they compare only between sites with like neighbours, and to about 0.03 electron. In our tests an imbalance of under 0.2 electron followed the gradient poorly.", "Where the asymmetry is near 1, Vzz's sign and axis say little."]}, "run_times": {"this_property": ["r²SCAN single point with electric field gradients (20 atoms, 120 k-points): 28 s on 4 vCPUs (AMD EPYC).", "r²SCAN single point (20 atoms, 120 k-points): 44 s on 4 vCPUs (AMD EPYC).", "Together these used 4.8 vCPU-minutes."]}}